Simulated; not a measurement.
{"formula": "LaAuSb2", "space_group": "P4/nmm", "property": "the thermal expansion, the Grüneisen parameter, and the volume and bulk modulus when warm", "method": {"name": "quasi-harmonic phonons, starting from the crystal as relaxed in r²SCAN+rVV10", "program": "The DFT code; the learned potential PET-MAD; the learned potential PET-OMat", "settings": {"functional": "r2SCAN", "axes": false}, "run_in": "r²SCAN+rVV10", "by_quantity": ["bulk modulus: r²SCAN+rVV10, Reuss's bound at 300 K", "Grüneisen parameter: r²SCAN+rVV10, quasi-harmonic to first order, at 300 K", "heat capacity: r²SCAN+rVV10, quasi-harmonic to first order, at constant pressure, with the electrons' part, if any, at 300 K", "linear thermal expansion: r²SCAN+rVV10, quasi-harmonic to first order, at 300 K; a mean over directions", "mean linear thermal expansion: r²SCAN+rVV10, quasi-harmonic to first order; a mean over directions"], "in_general": "Phonons at a few wavevectors are calculated with the crystal pulled and pushed, after relaxing it in the chosen functional. Grüneisen's relation gives the expansion, at the volume of 0 K. Further anharmonicity and magnetic disorder are left out. For 50 simple crystals at 300 K, PBEsol and r²SCAN were typically 5–10% off measurement, and one time in ten a quarter off (Adachi, 2009; Corruccini and Gniewek, 1961; others). The DFT code gives the forces and stresses. Our own scripts take the compliance and the phonons by finite differences, and sum over the modes. Learned potentials, on structures that they relaxed, usually guide the choice of wavevectors and swelling.", "caveats": ["Learned potentials only chose its wavevectors and screened its stability.", "Here the full approximation takes each frequency as a straight line in the strain. In our test on seven cubic crystals, a fifth to a third of its rise over the first-order value came from that simplification.", "This first-order formula was chosen here over the full quasi-harmonic one because it matched measured expansions better, and this crystal may have been among those compared."]}, "notes": ["In DFT the crystal is stable at the wavevectors that were calculated, near the volume that zero-point motion gives it, and hasn't been tested elsewhere. The electrons are smeared by 0.25 eV, which can hide an instability that comes from states near the Fermi level. The crystal is stable throughout the zone in the learned potentials PET-MAD and PET-OMat, on structures that the potentials relaxed and DFT didn't. Left out are defects, melting and other changes of phase, and any anharmonicity beyond the modes' shift with strain."], "values": {"mean_linear_thermal_expansion_at_300_K_by_r²SCAN+rVV10_in_10⁻⁶/K": 16.6, "mean_linear_thermal_expansion_from_300_to_1000_K_by_r²SCAN+rVV10_in_10⁻⁶/K": 16.8, "mean_Grüneisen_parameter_at_300_K_by_r²SCAN+rVV10": 2.31, "thermal_pressure_coefficient_at_300_K_by_r²SCAN+rVV10_in_MPa/K": 3.62, "Reuss_bulk_modulus_at_300_K_by_r²SCAN+rVV10_in_GPa": "69.4 (and 73.7 at 0 K without vibrations)", "heat_capacity_at_constant_pressure_at_300_K_by_r²SCAN+rVV10_in_J/(K·mol_of_atoms)": 25.5, "volume_at_300_K_with_vibrations_by_r²SCAN+rVV10_in_Å³_per_atom": "26.46 (and 26.06 without them)", "mean_linear_thermal_expansion_at_300_K_in_the_full_quasi-harmonic_approximation_by_r²SCAN+rVV10_in_10⁻⁶/K": 18.8, "share_of_the_positive_part_of_the_expansion_at_300_K_that_modes_with_a_negative_Grüneisen_parameter_cancel_by_r²SCAN+rVV10_in_%": 0}, "structure": {"origin_choice": 2, "cell": {"a": 4.436, "c": 10.594}, "sites": [["La", "2c", 0.25, 0.25, 0.2545], ["Au", "2a", 0.75, 0.25, 0], ["Sb", "2b", 0.75, 0.25, 0.5], ["Sb", "2c", 0.25, 0.25, 0.8319]], "relaxed_in": "r²SCAN+rVV10", "starting_structure": "a measured one from the Crystallography Open Database"}, "notes_on_the_results": {"notes": ["Thermal expansion, quasi-harmonic to first order, in the DFT code with r²SCAN+rVV10. The phonons are frozen waves at one special wavevector, in a supercell of 32 atoms, with the crystal pulled and pushed by up to 0.8%. The wavevectors were chosen by the learned potentials PET-MAD and PET-OMat, which give 17.0 and 21.9 × 10⁻⁶/K for the mean coefficient, on structures that the potentials relaxed and DFT didn't. In our tests such a set typically missed a denser one's mean coefficient by 1%, and one time in ten by 4%.", "At 300 K the mean linear coefficient is 16.6 × 10⁻⁶/K. The mean coefficient is 14.7 at 100 K, 16.2 at 200 K, 16.7 at 400 K, 16.8 at 500 K, 16.8 at 700 K and 16.9 at 1000 K, and averages 16.8 from 300 to 1000 K. By 1300 K its mean length has changed by over 1.7%, beyond which this first-order theory isn't trusted. At face value, and if the crystal stays solid, it gives 16.9 at 1300 K. The modes and the stiffness are kept as at 0 K, so a real crystal's coefficient usually rises further when hot.", "At 300 K the coefficient is the mean Grüneisen parameter, 2.31, times the heat capacity, 1.57 J/(K cm³), over three times the bulk modulus, 72.8 GPa by Reuss's bound, all at the volume that zero-point motion gives at 0 K. The first two multiply to the thermal pressure coefficient, by which the pressure rises at fixed volume: 3.62 MPa/K. The full quasi-harmonic approximation, which lets the crystal soften as it swells, gives 18.8 × 10⁻⁶/K, which is no surer. Here the full approximation takes each frequency as a straight line in the strain. In our test on seven cubic crystals, a fifth to a third of its rise over the first-order value came from that simplification.", "The lowest third of the modes, at 48 cm⁻¹ on average and with 60% of their kinetic energy on Au, have a Grüneisen parameter of 3.17, and add 7.6 × 10⁻⁶/K to the mean coefficient. For the middle third (97 cm⁻¹, 56% on Sb) those are 1.90 and 4.5, and for the highest (133 cm⁻¹, 60% on Sb) 1.89 and 4.4. In our test, a finer set of wavevectors typically moved such a parameter by under 0.1, but by up to 0.4, and a frequency by up to 6%. No mode at these wavevectors has a negative Grüneisen parameter.", "Zero-point motion changes the static crystal's volume by +0.30%, and warming to 300 K by a further +1.24%, which makes 26.46 Å³ per atom. That takes the bulk modulus from the static crystal's 73.7 GPa to 69.4. The heat capacity at 300 K is 24.7 J/(K·mol of atoms) at constant volume, and 25.5 at constant pressure. Of each, 0.2 is the electrons'.", "The calculated modes' frequencies follow, in cm⁻¹ at the volume of 0 K, with each one's Grüneisen parameter under an even pressure in brackets. At q = (1/4, 1/4, 1/2): 29 (3.97), 32 (3.47), 41 (2.59), 46 (2.67), 55 (3.19), 57 (2.67), 59 (1.59), 61 (5.20), 77 (3.01), 85 (1.45), 86 (1.30), 89 (1.87), 108 (1.61), 109 (1.73), 110 (2.16), 114 (2.08), 114 (2.04), 120 (1.97), 121 (1.68), 127 (1.93), 138 (1.86), 147 (1.52), 147 (2.21), 154 (1.93). Here q is in the reciprocal axes of the conventional cell."], "on_the_method": {"caveats": ["The wavevectors were chosen by the learned potentials PET-MAD and PET-OMat, which give 17.0 and 21.9 × 10⁻⁶/K for the mean coefficient, on structures that the potentials relaxed and DFT didn't. In our tests such a set typically missed a denser one's mean coefficient by 1%, and one time in ten by 4%.", "For the middle third (97 cm⁻¹, 56% on Sb) those are 1.90 and 4.5, and for the highest (133 cm⁻¹, 60% on Sb) 1.89 and 4.4. In our test, a finer set of wavevectors typically moved such a parameter by under 0.1, but by up to 0.4, and a frequency by up to 6%."]}}, "run_times": {"this_calculation": ["The learned potential PET-MAD, relaxation, and quasi-harmonic phonons in supercells (8-atom unit cell): 83 s on 4 vCPUs (AMD EPYC).", "The learned potential PET-OMat, relaxation, and quasi-harmonic phonons in supercells (8-atom unit cell): 70 s on 4 vCPUs (AMD EPYC).", "r²SCAN+rVV10 single point, 12 runs (8 atoms, 432 k-points): 13 to 17 s each on 4 vCPUs (AMD EPYC), summing to 3.0 min.", "r²SCAN+rVV10 single point, 8 runs (32 atoms, 48 k-points): 59 s to 6.1 min each on 16 vCPUs, summing to 20 min.", "Together these used 5.7 vCPU-hours."]}}